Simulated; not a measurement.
{"formula": "Ni5Rh5Ir2", "space_group": "C2/m", "property": "Mössbauer parameters", "of": {"nucleus": "193Ir"}, "method": {"name": "r²SCAN", "program": "dft", "known_error": "These runs use the DFT code's usual PAW data, as the ground state did."}, "notes": ["The hyperfine field rests on the calculated magnetic order, leaves out its orbital and dipolar parts, which can be as large, and isn't given as a value. It has hardly been tested at this nucleus, and may be several times off.", "Spin–orbit coupling is left out, which can move the gradients at and beside Ir. In our tests it moved some heavy elements' by next to nothing, and Bi's in Bi₂Se₃ by over half.", "The gradients are those of the magnetic state, whose order, uneven filling of the orbitals or slight distortion can give a site a gradient or an asymmetry that the structure's symmetry forbids.", "The remaining notes are on the crystal's structure and ground state.", "r²SCAN can give a metal moments that are too large, or that the real one lacks, and can choose the wrong order."], "values": {"sites": {"Ir": {"isomer_shift_mm_per_s": 0.82, "quadrupole_splitting_mm_per_s": -0.49, "Vzz_1e21_V_per_m2": -3.15, "asymmetry": 0.23, "Vzz_axis": "towards a neighbouring Rh", "contact_hyperfine_field_T": null}}}, "structure": {"cell": {"a": 11.219, "b": 3.654, "c": 8.32, "beta": 117.37}, "sites": [["Ni", "2a", 0, 0, 0], ["Ni", "4i", 0.0793, 0, 0.7469], ["Ni", "4i", 0.1662, 0, 0.4996], ["Rh", "2d", 0, 0.5, 0.5], ["Rh", "4i", 0.2489, 0, 0.2542], ["Rh", "4i", 0.3358, 0, 0.0049], ["Ir", "4i", 0.4167, 0, 0.7471]], "relaxed_in": "r²SCAN", "starting_structure": "a calculated one from the Alexandria database"}, "ground_state": {"method": "r²SCAN", "program": "dft", "energy_above_hull_meV_per_atom": 47, "magnetic_order": "ferromagnetic"}, "notes_on_the_results": {"notes": ["The parameters are for atoms at rest. Velocities are for the γ ray of 73 keV. The splitting has the sign of eQVzz, for the ground level's tabulated quadrupole moment Q of +751 mb (Stone, IAEA, INDC(NDS)-0833, 2021).", "At Ir the calculation gives a contact hyperfine field of −37.9 T, counted as positive along the crystal's net spin moment.", "By Löwdin's projections in the DFT code, Ir's d orbitals hold 7.94 electrons, and dxy + dx²−y² − (dxz + dyz)/2 − dz² is 0.00, with z along the axis of Vzz. These counts move charge from anions to cations, so they compare only between sites with like neighbours, and to about 0.03 electron. A positive imbalance makes Vzz more positive, but uneven p orbitals, which aren't counted, often outweigh it.", "The isomer shift is against Ir metal, from the density at the nucleus by a straight line that is fitted to the measured shifts of 7 sites. So few sites make the known error itself unsure, and five of them are complex ions, which we calculated in salts of our own choice."]}, "run_times": {"this_property": ["r²SCAN single point with electric field gradients (12 atoms, 1,152 k-points, spin-polarised): 96 s on 16 vCPUs (Intel Xeon).", "r²SCAN single point with electric field gradients on a coarser k-mesh as a check (12 atoms, 735 k-points, spin-polarised): 55 s on 16 vCPUs (Intel Xeon).", "r²SCAN single point (12 atoms, 735 k-points, spin-polarised): 59 s on 16 vCPUs (AMD EPYC).", "Together these used 56 vCPU-minutes."]}}